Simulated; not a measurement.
{"material": "Pm-3m ScAl₃(100) on P4/mmm NbRu(101)", "family": "joints between two conductors", "design": {"substrate": "NbRu", "film": "ScAl3", "fit": 1}, "method": "One abrupt interface between two stoichiometric slabs in vacuum, at 0 K, with the film strained to the substrate. Indices are on the axes of each space group's standard setting. Each crystal was relaxed beforehand in r²SCAN+rVV10 in VASP. The learned potential PET-MAD ranked its faces and endings, and with D3 chose the arrangement, and but for magnetic metals and some other magnets set the film's thinning and inner displacements and each slab's far face, which DFT holds as they are. r²SCAN+rVV10 in our DFT code (PAW, 480 eV, dipole correction) relaxed up to 6 Å on each side of the interface, and the same atoms of each slab alone, for up to three pairs of endings. The values are those of the pair with the highest work of separation less the cost of its two cuts, which is the potential's less what the bare slabs gain in DFT.", "check_against_measurements": {"summary": "The works were compared with published values for 30 pairs. The 6 pairs of solid elements, whose values rest on estimated surface energies, were 0.27 J/m² off (root mean square), but the 24 of a metal on a carbide, nitride or boride, mostly measured as liquid drops and then raised by 28% (the median by which the solid metals' calculated surface energies exceed their liquids' measured surface tensions), were 1.3 J/m² too high on average, and their differences hardly beat predicting none (1.15 against 1.26 J/m²). The work functions of 41 faces, nearly all of elements, were 0.31 eV off, and 0.11 eV too low on average. Works between other compounds, and the distance, are unchecked. About a fifth of the library was added after this comparison: most of its magnets, ordered alloys and semimetals, every crystal of over 24 atoms, and those with Pr, Nd or a noble gas.", "properties": {"work of separation": {"bar": "missed, with an error in a change of 1.18 J/m², against a bar of 0.45 and 1.44 for predicting no change", "least_change_taken_as_resolved": "1.45 J/m²"}, "contact potential": {"bar": "missed, with an error in a change of 0.41 eV, against a bar of 0.30 and 0.82 for predicting no change", "least_change_taken_as_resolved": "0.45 eV"}}}, "warnings": ["Nothing tests how far the two crystals would react in time, or whether this interface could be grown. Other faces, endings or oxygen contents can give very different values."], "substrate": {"formula": "NbRu", "space_group": "P4/mmm", "lattice_lengths_A": [3.039, 3.039, 3.399], "face": "(101)", "cells_in_the_ending": 1, "outer_planes_before_relaxing": "NbRu, NbRu at 2.3 Å", "on_the_relaxed_bare_face": "each element's outermost atom lies at a depth of 0.0 Å for Nb and 0.2 Å for Ru", "bare_work_function_eV": 4.51}, "film": {"formula": "ScAl3", "space_group": "Pm-3m", "lattice_lengths_A": [4.079, 4.079, 4.079], "face": "(100)", "cells_in_the_ending": 1, "outer_planes_before_relaxing": "Al₂, ScAl at 2.0 Å", "on_the_relaxed_bare_face": "each element's outermost atom lies at a depth of 0.0 Å for Al and 2.1 Å for Sc", "note": "The lattice lengths are the unstrained crystal's, and the bare levels the strained film's.", "bare_work_function_eV": 4.44}, "fit": "5 cells of ScAl₃(100) on 6 of NbRu(101), with [02-1] along [010], in 83.1 Å² and 132 atoms; the film is strained by +0.0% and −0.1% in the plane and +0.3% along its normal", "values": {"work_of_separation_J_per_m2": 3.8, "shortest_distance_across_A": 2.49, "contact_potential_eV": -0.06}, "standard_errors": {}, "definitions": {"work_of_separation_J_per_m2": "The energy to part the interface into two relaxed slabs, with the film still strained.", "shortest_distance_across_A": "The shortest distance between an atom of the substrate and one of the film.", "contact_potential_eV": "The film's work function less the substrate's, on the bare faces that join."}, "search": ["the learned potential PET-MAD, with D3's dispersion, relaxed 32 placings of 2 pairs of endings, and has a work of separation of 4.14 J/m² for this one", "NbRu ends, before relaxing and in one cell of its face, in NbRu, NbRu at 2.3 Å", "ScAl₃ ends, before relaxing and in one cell of its face, in Al₂, ScAl at 2.0 Å"], "other_endings": ["in the same DFT with ScAl₃ ending in ScAl, Al₂ at 2.0 Å, which ranks 0.45 J/m² behind: contact potential −0.74 eV and work of separation 3.31 J/m², with a bare work function of 3.77 eV for ScAl₃ and Sc–Ru nearest across (its joined cell's furthest atom, of Nb, moved 0.38 Å)"], "bonding": "shortest distance across 2.49 Å (Al–Ru, the film's atom first); contacts within 1.17 times their covalent radii and 0.7 Å of both atoms' shortest: Al–Ru 15.6 per nm² at 2.49–2.86 Å, Al–Nb 19.2 per nm² at 2.66–3.22 Å", "structure": {"cell_A": [[9.116, 0.0, 0.0], [0.0, 9.118, 0.0], [0.0, 0.0, 38.4]], "symbols": "Nb Ru Nb Ru Nb Ru Nb Ru Nb Ru Nb Ru Nb Ru Nb Ru Nb Ru Nb Ru Nb Ru Nb Ru Nb Ru Nb Ru Nb Ru Nb Ru Nb Ru Nb Ru Nb Ru Nb Ru Nb Ru Nb Ru Nb Ru Nb Ru Nb Ru Nb Ru Nb Ru Nb Ru Nb Ru Nb Ru Nb Ru Nb Ru Nb Ru Nb Ru Nb Ru Nb Ru Sc Al Al Al Sc Al Al Al Sc Al Al Al Sc Al Al Al Sc Al Al Al Sc Al Al Al Sc Al Al Al Sc Al Al Al Sc Al Al Al Sc Al Al Al Sc Al Al Al Sc Al Al Al Sc Al Al Al Sc Al Al Al Sc Al Al Al", "substrate_atoms": 72, "positions_from_the_learned_potential_A": [[0.0, 3.11, 7.28], [1.53, 0.83, 7.51], [0.0, 0.82, 9.58], [1.52, 3.11, 9.49], [0.0, 3.04, 11.82], [1.52, 0.76, 11.82], [0.04, 0.3, 14.01], [1.51, 2.48, 14.3], [9.0, 2.49, 16.54], [1.58, 0.22, 16.36], [0.11, 0.14, 18.6], [1.51, 2.4, 18.56], [0.0, 7.66, 7.28], [1.53, 5.39, 7.51], [0.0, 5.38, 9.58], [1.52, 7.67, 9.49], [0.0, 7.6, 11.82], [1.52, 5.32, 11.82], [0.02, 4.76, 13.99], [1.54, 7.07, 14.16], [0.05, 7.04, 16.25], [1.49, 4.75, 16.38], [8.91, 4.82, 18.62], [1.55, 7.12, 18.46], [3.04, 3.11, 7.28], [4.56, 0.83, 7.51], [3.04, 0.82, 9.58], [4.56, 3.11, 9.49], [3.04, 3.04, 11.82], [4.56, 0.76, 11.82], [3.07, 0.27, 14.02], [4.58, 2.49, 14.29], [3.05, 2.5, 16.41], [4.61, 0.23, 16.37], [3.31, 0.25, 18.74], [4.6, 2.59, 18.56], [3.04, 7.66, 7.28], [4.56, 5.39, 7.51], [3.04, 5.38, 9.58], [4.56, 7.67, 9.49], [3.04, 7.6, 11.82], [4.56, 5.32, 11.82], [3.03, 4.76, 14.01], [4.54, 7.05, 14.17], [3.05, 7.05, 16.37], [4.51, 4.76, 16.37], [2.8, 4.74, 18.74], [4.56, 6.99, 18.46], [6.08, 3.11, 7.28], [7.6, 0.83, 7.51], [6.08, 0.82, 9.58], [7.6, 3.11, 9.49], [6.08, 3.04, 11.82], [7.6, 0.76, 11.82], [6.09, 0.3, 14.0], [7.61, 2.5, 14.24], [6.22, 2.51, 16.53], [7.65, 0.15, 16.22], [6.32, 0.18, 18.62], [7.62, 2.5, 19.4], [6.08, 7.66, 7.28], [7.6, 5.39, 7.51], [6.08, 5.38, 9.58], [7.6, 7.67, 9.49], [6.08, 7.6, 11.82], [7.6, 5.32, 11.82], [6.05, 4.77, 14.0], [7.6, 7.06, 14.12], [6.05, 7.07, 16.25], [7.56, 4.83, 16.22], [6.0, 4.85, 18.6], [7.61, 7.05, 18.24], [7.62, 2.5, 31.1], [6.71, 8.88, 31.12], [8.53, 0.68, 29.09], [5.79, 1.59, 29.09], [7.62, 2.5, 27.02], [6.71, 8.88, 27.02], [8.52, 0.68, 25.01], [5.77, 1.58, 24.98], [7.61, 2.5, 23.04], [6.63, 8.88, 22.93], [8.29, 0.69, 21.03], [5.64, 1.7, 20.82], [0.32, 7.97, 31.1], [8.53, 5.24, 31.12], [1.24, 6.15, 29.09], [7.62, 7.06, 29.09], [0.32, 7.97, 27.02], [8.53, 5.23, 27.02], [1.26, 6.14, 24.97], [7.62, 7.06, 24.99], [0.28, 7.97, 22.99], [8.6, 5.23, 22.93], [1.22, 6.06, 20.8], [7.61, 7.06, 20.71], [3.97, 0.68, 31.1], [3.06, 7.06, 31.12], [4.88, 7.97, 29.09], [2.15, 8.88, 29.09], [3.97, 0.67, 27.02], [3.06, 7.05, 27.02], [4.85, 7.97, 24.97], [2.14, 8.87, 24.98], [3.89, 0.68, 22.91], [3.06, 7.06, 22.86], [4.9, 8.05, 20.8], [1.84, 8.78, 20.84], [5.79, 6.15, 31.1], [4.88, 3.41, 31.12], [6.71, 4.32, 29.09], [3.97, 5.24, 29.09], [5.79, 6.14, 27.02], [4.88, 3.41, 27.02], [6.71, 4.31, 25.01], [3.97, 5.24, 24.98], [5.84, 6.14, 22.99], [4.9, 3.4, 22.94], [6.93, 4.31, 21.03], [4.27, 5.34, 20.84], [2.15, 4.32, 31.1], [1.24, 1.59, 31.12], [3.06, 2.5, 29.09], [0.32, 3.41, 29.09], [2.15, 4.32, 27.02], [1.24, 1.58, 27.02], [3.06, 2.5, 24.97], [0.35, 3.42, 24.98], [2.22, 4.31, 22.91], [1.21, 1.6, 22.94], [3.06, 2.5, 20.69], [0.47, 3.3, 20.82]], "relaxed_positions_A": [[0.0, 3.11, 7.28], [1.53, 0.83, 7.51], [0.0, 0.82, 9.58], [1.52, 3.11, 9.49], [0.0, 3.04, 11.82], [1.52, 0.76, 11.82], [0.04, 0.33, 14.02], [1.51, 2.49, 14.29], [8.98, 2.5, 16.57], [1.58, 0.21, 16.35], [0.07, 0.15, 18.53], [1.54, 2.34, 18.6], [0.0, 7.66, 7.28], [1.53, 5.39, 7.51], [0.0, 5.38, 9.58], [1.52, 7.67, 9.49], [0.0, 7.6, 11.82], [1.52, 5.32, 11.82], [-0.0, 4.76, 13.97], [1.54, 7.05, 14.16], [0.04, 7.04, 16.22], [1.49, 4.78, 16.36], [8.89, 4.78, 18.56], [1.55, 7.18, 18.47], [3.04, 3.11, 7.28], [4.56, 0.83, 7.51], [3.04, 0.82, 9.58], [4.56, 3.11, 9.49], [3.04, 3.04, 11.82], [4.56, 0.76, 11.82], [3.06, 0.29, 14.0], [4.57, 2.48, 14.29], [3.04, 2.49, 16.4], [4.59, 0.19, 16.35], [3.39, 0.26, 18.71], [4.55, 2.65, 18.6], [3.04, 7.66, 7.28], [4.56, 5.39, 7.51], [3.04, 5.38, 9.58], [4.56, 7.67, 9.49], [3.04, 7.6, 11.82], [4.56, 5.32, 11.82], [3.02, 4.76, 13.98], [4.54, 7.05, 14.16], [3.04, 7.05, 16.35], [4.5, 4.76, 16.35], [2.71, 4.73, 18.7], [4.53, 6.92, 18.47], [6.08, 3.11, 7.28], [7.6, 0.83, 7.51], [6.08, 0.82, 9.58], [7.6, 3.11, 9.49], [6.08, 3.04, 11.82], [7.6, 0.76, 11.82], [6.08, 0.33, 14.01], [7.6, 2.48, 14.25], [6.21, 2.5, 16.56], [7.64, 0.13, 16.22], [6.32, 0.22, 18.55], [7.61, 2.49, 19.38], [6.08, 7.66, 7.28], [7.6, 5.39, 7.51], [6.08, 5.38, 9.58], [7.6, 7.67, 9.49], [6.08, 7.6, 11.82], [7.6, 5.32, 11.82], [6.04, 4.76, 14.0], [7.6, 7.07, 14.09], [6.05, 7.06, 16.23], [7.56, 4.85, 16.23], [6.02, 4.84, 18.52], [7.6, 7.06, 18.28], [7.61, 2.5, 31.1], [6.7, 8.88, 31.13], [8.52, 0.67, 29.09], [5.79, 1.59, 29.09], [7.61, 2.49, 27.02], [6.7, 8.88, 27.03], [8.52, 0.68, 25.0], [5.76, 1.57, 24.98], [7.61, 2.5, 23.0], [6.64, 8.86, 22.88], [8.34, 0.7, 21.01], [5.65, 1.67, 20.82], [0.32, 7.97, 31.1], [8.52, 5.24, 31.13], [1.23, 6.15, 29.09], [7.61, 7.06, 29.09], [0.32, 7.97, 27.02], [8.52, 5.23, 27.03], [1.25, 6.14, 24.96], [7.61, 7.05, 24.97], [0.29, 7.98, 22.98], [8.58, 5.25, 22.88], [1.19, 6.07, 20.78], [7.62, 7.06, 20.77], [3.96, 0.67, 31.1], [3.05, 7.06, 31.13], [4.88, 7.97, 29.09], [2.14, 8.88, 29.09], [3.97, 0.67, 27.02], [3.05, 7.05, 27.03], [4.86, 7.97, 24.96], [2.14, 8.88, 24.97], [3.9, 0.67, 22.91], [3.05, 7.05, 22.84], [4.92, 8.03, 20.78], [1.86, 8.8, 20.8], [5.79, 6.15, 31.1], [4.88, 3.41, 31.13], [6.7, 4.32, 29.09], [3.97, 5.24, 29.09], [5.79, 6.14, 27.02], [4.88, 3.41, 27.03], [6.7, 4.31, 25.0], [3.97, 5.23, 24.97], [5.81, 6.13, 22.97], [4.89, 3.39, 22.89], [6.89, 4.29, 21.01], [4.25, 5.3, 20.81], [2.14, 4.32, 31.1], [1.23, 1.59, 31.13], [3.05, 2.5, 29.09], [0.32, 3.41, 29.09], [2.14, 4.32, 27.02], [1.23, 1.58, 27.03], [3.05, 2.49, 24.96], [0.34, 3.42, 24.98], [2.21, 4.31, 22.92], [1.22, 1.6, 22.89], [3.05, 2.49, 20.71], [0.46, 3.33, 20.82]], "largest_force_eV_per_A": 0.05}, "run_times": ["structure search with the learned potential PET-MAD and D3 (132 atoms): 153 s on 16 vCPUs (Intel Xeon).", "r²SCAN+rVV10 relaxation of a slab in our DFT code, 5 runs (60 to 132 atoms): 42 to 466 s each on 16 vCPUs (AMD EPYC, Intel Xeon).", "r²SCAN+rVV10 single point of a slab in our DFT code, 5 runs (60 to 132 atoms): 19 to 501 s each on 16 vCPUs (AMD EPYC, Intel Xeon)."]}